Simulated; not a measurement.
{"pair": "Se–I", "atomic_numbers": [34, 53], "series": ["Short-range repulsion between Se and another atom", "Short-range repulsion between I and another atom"], "about": "The energy of two neutral atoms as they're pushed together, over that of the separate atoms in the same method. It sets how an ion scatters and slows in plasma etching, sputtering and implantation. Each value is that of the lowest electronic state found with the nuclei at rest. A real collision can be too fast to stay in that state, and can eject electrons, and in a solid the neighbours change the last few eV.", "method": "All-electron calculations in PySCF, spin-unrestricted, with scalar relativity (spin-free X2C), Gaussian nuclei, density fitting and no spin–orbit coupling. The basis is Dyall's uncontracted all-electron triple-zeta one, to which we added even-tempered diffuse functions, and d and f functions in its gaps. It has no counterpoise correction. Of the functionals, r²SCAN is the main one, and only ωB97M-V has a term for dispersion.", "search": "At each distance r²SCAN searched the spins and the numbers of filled σ, π, δ and φ orbitals, in the like double-zeta basis, with real orbitals and the symmetry C2v. It moved one electron at a time, tried the neighbouring distances' configurations and orbitals, and tried opposite spins on the two atoms. The other methods ranked up to twelve of its configurations within 2 eV of its lowest, in that basis. Its own lowest few and each of theirs were then run in the triple-zeta basis, where each method gives its lowest. They all start from r²SCAN's orbitals, so they can miss a state that it puts higher or lacks, as where Hartree–Fock would part the two spins further, or slide into another of the same symmetry. No solution's stability was tested, so one may be a saddle point, and too high. For each free atom, up to eight within 2 eV were run in every method. A d-block atom was also run from every high-spin filling of its s and d orbitals, and of their hybrids. Under about 100 eV, Hartree–Fock then made a like search of its own for the pair, and gives the lower of its two results. MP2 and CCSD(T) weren't run on that search's states.", "correlated_methods": "CCSD(T) is unrestricted MP2 in the triple-zeta basis, plus the difference between CCSD(T) and MP2 in the double-zeta one, without its highest empty orbitals. For the pair it's the lowest over the configurations that are lowest in r²SCAN, ωB97M-V or MP2. A run with an amplitude over 0.6 has broken down, and isn't counted, for the pair or for an atom. CCSD(T) also needs the same Hartree–Fock determinant in both bases. So under 100 eV it isn't given where a jump in the difference between their MP2 correlation energies suggests otherwise, as at about 0.2% of points. MP2 and CCSD(T) correlate the outer 33 of the 87 electrons, and are given only at distances where a gap still lies between those and the rest. In MP2 tests of four heavy pairs that freeze shallow shells, that raised the repulsion by up to 4% at 20 to 110 eV, and by up to 16% at a few eV.", "formulas": "ZBL, Kr–C and Molière aren't calculations of this pair. They're the general screened Coulomb formulas that simulators of sputtering and implantation use, with the last two on Firsov's screening length, as in SDTrimSP's manual (Mutzke et al., report IPP 2019-02).", "numerical_checks": "A sample of 89 pairs was searched again, about twice as widely. Atoms with open d shells are the hardest to search, and there is one such atom in 39 of those pairs, and two in 14. Of the sample's 1845 distances, the second search was over 0.05 eV lower at 5 (at worst by 0.08 eV, for Mg–La at 2.2 Å, or 4% of its energy of 2.11 eV), and the first at 4 (at worst by 0.12 eV, for Br–Zr at 2 Å, or 7.1% of its energy of -1.67 eV). At 24 test geometries of 12 pairs, a much finer grid, exact integrals on the same density, and dropping fewer nearly dependent functions each moved r²SCAN's repulsion by at most 0.004 eV, and at most 0.7%.", "lab_check": "This sort of pair hasn't been checked against measurements, which we have only for pairs of noble gases. Pairs of noble gases missed our check against 26 curves of 14 pairs, which were fitted to the scattering of fast beams between 1954 and 1974, and mostly come from one review (Leonas, Sov. Phys. Usp. 15, 266 (1973)). At the middles of those curves, from 0.4 to 78 eV, r²SCAN's closest approach is off by a mean 5.4% (the mark was 5%, the signed mean is +3.7% and the worst 13%), CCSD(T)'s by 5.4% and the ZBL formula's by 9.7%. In its changes between pairs, of a mean 0.61 Å, r²SCAN is off by 21% (the mark was a third), with the right sign in 219 of the 222 over 0.1 Å.", "free_atoms_in_r²SCAN": {"Se": {"spin": 2, "highest_filled_level_eV": -5.98}, "I": {"spin": 1, "highest_filled_level_eV": -7.0}}, "energies_eV": [{"distance_Å": 0.3, "r²SCAN": 10599.1, "LDA": 10571.9, "PBE0": 10592.5, "ωB97M-V": 10598.8, "Hartree–Fock": 10612.0, "ZBL": 10973.8, "Kr–C": 10415.2, "Molière": 11066.8}, {"distance_Å": 0.35, "r²SCAN": 7213.3, "LDA": 7190.4, "PBE0": 7208.8, "ωB97M-V": 7214.3, "Hartree–Fock": 7228.7, "ZBL": 7348.4, "Kr–C": 6963.7, "Molière": 7742.0}, {"distance_Å": 0.4, "r²SCAN": 5044.3, "LDA": 5025.9, "PBE0": 5041.0, "ωB97M-V": 5045.5, "Hartree–Fock": 5058.3, "ZBL": 5093.1, "Kr–C": 4807.8, "Molière": 5585.0}, {"distance_Å": 0.45, "r²SCAN": 3554.5, "LDA": 3539.7, "PBE0": 3552.2, "ωB97M-V": 3555.7, "Hartree–Fock": 3566.4, "ZBL": 3628.7, "Kr–C": 3406.4, "Molière": 4118.0}, {"distance_Å": 0.5, "r²SCAN": 2587.4, "LDA": 2574.7, "PBE0": 2585.8, "ωB97M-V": 2588.8, "Hartree–Fock": 2598.9, "ZBL": 2643.9, "Kr–C": 2465.9, "Molière": 3085.5}, {"distance_Å": 0.6, "r²SCAN": 1477.5, "LDA": 1468.0, "PBE0": 1476.3, "ωB97M-V": 1479.3, "Hartree–Fock": 1487.0, "ZBL": 1479.0, "Kr–C": 1360.6, "Molière": 1792.2}, {"distance_Å": 0.7, "r²SCAN": 891.1, "LDA": 883.6, "PBE0": 890.4, "ωB97M-V": 892.7, "Hartree–Fock": 899.8, "ZBL": 872.0, "Kr–C": 791.5, "Molière": 1074.2}, {"distance_Å": 0.8, "r²SCAN": 542.4, "LDA": 536.2, "PBE0": 541.8, "ωB97M-V": 543.5, "Hartree–Fock": 549.7, "MP2": 543.2, "CCSD(T)": 544.5, "ZBL": 534.5, "Kr–C": 478.7, "Molière": 658.0}, {"distance_Å": 0.9, "r²SCAN": 335.8, "LDA": 331.0, "PBE0": 335.5, "ωB97M-V": 336.8, "Hartree–Fock": 341.2, "MP2": 335.6, "CCSD(T)": 336.8, "ZBL": 337.9, "Kr–C": 297.8, "Molière": 409.6}, {"distance_Å": 1.0, "r²SCAN": 215.3, "LDA": 211.5, "PBE0": 215.1, "ωB97M-V": 216.1, "Hartree–Fock": 219.8, "MP2": 214.8, "CCSD(T)": 215.8, "ZBL": 219.0, "Kr–C": 189.3, "Molière": 258.2}, {"distance_Å": 1.1, "r²SCAN": 142.4, "LDA": 139.2, "PBE0": 142.3, "ωB97M-V": 143.1, "Hartree–Fock": 146.3, "MP2": 141.8, "CCSD(T)": 142.8, "ZBL": 145.2, "Kr–C": 122.3, "Molière": 164.4}, {"distance_Å": 1.2, "r²SCAN": 95.85, "LDA": 93.03, "PBE0": 95.73, "ωB97M-V": 96.38, "Hartree–Fock": 99.44, "MP2": 95.23, "CCSD(T)": 96.15, "ZBL": 98.12, "Kr–C": 79.97, "Molière": 105.6}, {"distance_Å": 1.3, "r²SCAN": 64.63, "LDA": 62.14, "PBE0": 64.52, "ωB97M-V": 65.06, "Hartree–Fock": 67.93, "MP2": 64.06, "CCSD(T)": 64.92, "ZBL": 67.5, "Kr–C": 52.8, "Molière": 68.25}, {"distance_Å": 1.4, "r²SCAN": 43.1, "LDA": 40.91, "PBE0": 43.0, "ωB97M-V": 43.45, "Hartree–Fock": 46.12, "MP2": 42.6, "CCSD(T)": 43.39, "ZBL": 47.2, "Kr–C": 35.14, "Molière": 44.39}, {"distance_Å": 1.5, "r²SCAN": 28.12, "LDA": 26.19, "PBE0": 28.02, "ωB97M-V": 28.42, "Hartree–Fock": 30.86, "MP2": 27.7, "CCSD(T)": 28.4, "ZBL": 33.5, "Kr–C": 23.53, "Molière": 29.02}, {"distance_Å": 1.6, "r²SCAN": 17.72, "LDA": 16.03, "PBE0": 17.64, "ωB97M-V": 17.99, "Hartree–Fock": 20.22, "MP2": 17.4, "CCSD(T)": 18.01, "ZBL": 24.1, "Kr–C": 15.83, "Molière": 19.06}, {"distance_Å": 1.8, "r²SCAN": 5.716, "LDA": 4.38, "PBE0": 5.68, "ωB97M-V": 5.958, "Hartree–Fock": 7.879, "MP2": 5.567, "CCSD(T)": 6.033, "ZBL": 12.93, "Kr–C": 7.264, "Molière": 8.31}, {"distance_Å": 2.0, "r²SCAN": 0.36, "LDA": -0.765, "PBE0": 0.354, "ωB97M-V": 0.6, "Hartree–Fock": 2.318, "MP2": 0.359, "CCSD(T)": 0.696, "ZBL": 7.21, "Kr–C": 3.377, "Molière": 3.669}, {"distance_Å": 2.2, "r²SCAN": -1.769, "LDA": -2.766, "PBE0": -1.747, "ωB97M-V": -1.515, "Hartree–Fock": 0.053, "MP2": -1.642, "CCSD(T)": -1.424, "ZBL": 4.147, "Kr–C": 1.587, "Molière": 1.637}, {"distance_Å": 2.4, "r²SCAN": -2.365, "LDA": -3.279, "PBE0": -2.317, "ωB97M-V": -2.091, "Hartree–Fock": -0.643, "MP2": -2.145, "CCSD(T)": -2.027, "ZBL": 2.442, "Kr–C": 0.752, "Molière": 0.736}], "closest_approach": {"about": "The turning point of a head-on collision with that energy in the centre-of-mass frame, by interpolating each method's energies.", "values": [{"energy_eV": 1, "distance_Å": {"r²SCAN": 1.963, "LDA": 1.909, "PBE0": 1.963, "ωB97M-V": 1.976, "Hartree–Fock": 2.089, "MP2": 1.962, "CCSD(T)": 1.982, "ZBL": 2.753, "Kr–C": 2.323, "Molière": 2.323}, "formulas'_errors_in_%_of_r²SCAN's_distance": {"ZBL": 40.2, "Kr–C": 18.3, "Molière": 18.3}, "of_the_methods_but_Hartree–Fock": {"spread_in_%_of_r²SCAN's_distance": 3.7, "against_ZBL": "all stop the atoms closer together"}}, {"energy_eV": 3, "distance_Å": {"r²SCAN": 1.88, "LDA": 1.839, "PBE0": 1.879, "ωB97M-V": 1.888, "Hartree–Fock": 1.964, "MP2": 1.877, "CCSD(T)": 1.892, "ZBL": 2.321, "Kr–C": 2.031, "Molière": 2.05}, "formulas'_errors_in_%_of_r²SCAN's_distance": {"ZBL": 23.5, "Kr–C": 8.0, "Molière": 9.0}, "of_the_methods_but_Hartree–Fock": {"spread_in_%_of_r²SCAN's_distance": 2.8, "against_ZBL": "all stop the atoms closer together"}}, {"energy_eV": 10, "distance_Å": {"r²SCAN": 1.709, "LDA": 1.684, "PBE0": 1.708, "ωB97M-V": 1.714, "Hartree–Fock": 1.753, "MP2": 1.705, "CCSD(T)": 1.715, "ZBL": 1.886, "Kr–C": 1.717, "Molière": 1.755}, "formulas'_errors_in_%_of_r²SCAN's_distance": {"ZBL": 10.4, "Kr–C": 0.5, "Molière": 2.7}, "of_the_methods_but_Hartree–Fock": {"spread_in_%_of_r²SCAN's_distance": 1.8, "against_ZBL": "all stop the atoms closer together"}}, {"energy_eV": 30, "distance_Å": {"r²SCAN": 1.485, "LDA": 1.47, "PBE0": 1.485, "ωB97M-V": 1.488, "Hartree–Fock": 1.507, "MP2": 1.482, "CCSD(T)": 1.487, "ZBL": 1.533, "Kr–C": 1.439, "Molière": 1.492}, "formulas'_errors_in_%_of_r²SCAN's_distance": {"ZBL": 3.2, "Kr–C": -3.1, "Molière": 0.5}, "of_the_methods_but_Hartree–Fock": {"spread_in_%_of_r²SCAN's_distance": 1.2, "against_ZBL": "all stop the atoms closer together"}}, {"energy_eV": 100, "distance_Å": {"r²SCAN": 1.189, "LDA": 1.182, "PBE0": 1.189, "ωB97M-V": 1.191, "Hartree–Fock": 1.199, "MP2": 1.188, "CCSD(T)": 1.19, "ZBL": 1.195, "Kr–C": 1.147, "Molière": 1.212}, "formulas'_errors_in_%_of_r²SCAN's_distance": {"ZBL": 0.5, "Kr–C": -3.5, "Molière": 1.9}, "of_the_methods_but_Hartree–Fock": {"spread_in_%_of_r²SCAN's_distance": 0.7, "against_ZBL": "all stop the atoms closer together"}}, {"energy_eV": 300, "distance_Å": {"r²SCAN": 0.925, "LDA": 0.921, "PBE0": 0.924, "ωB97M-V": 0.925, "Hartree–Fock": 0.928, "MP2": 0.924, "CCSD(T)": 0.925, "ZBL": 0.927, "Kr–C": 0.898, "Molière": 0.967}, "formulas'_errors_in_%_of_r²SCAN's_distance": {"ZBL": 0.2, "Kr–C": -2.8, "Molière": 4.6}, "of_the_methods_but_Hartree–Fock": {"spread_in_%_of_r²SCAN's_distance": 0.4, "against_ZBL": "all stop the atoms closer together"}}, {"energy_eV": 1000, "distance_Å": {"r²SCAN": 0.677, "LDA": 0.675, "PBE0": 0.677, "ωB97M-V": 0.677, "Hartree–Fock": 0.679, "ZBL": 0.673, "Kr–C": 0.656, "Molière": 0.714}, "formulas'_errors_in_%_of_r²SCAN's_distance": {"ZBL": -0.5, "Kr–C": -3.1, "Molière": 5.5}, "of_the_methods_but_Hartree–Fock": {"spread_in_%_of_r²SCAN's_distance": 0.3, "against_ZBL": "all stop the atoms farther apart"}}, {"energy_eV": 3000, "distance_Å": {"r²SCAN": 0.4761, "LDA": 0.4754, "PBE0": 0.476, "ωB97M-V": 0.4762, "Hartree–Fock": 0.4768, "ZBL": 0.4797, "Kr–C": 0.4693, "Molière": 0.505}, "formulas'_errors_in_%_of_r²SCAN's_distance": {"ZBL": 0.7, "Kr–C": -1.4, "Molière": 6.1}, "of_the_methods_but_Hartree–Fock": {"spread_in_%_of_r²SCAN's_distance": 0.2, "against_ZBL": "all stop the atoms closer together"}}]}, "momentum_transfer_cross_section": {"about": "The classical scattering integral of 1 − cos θ over the impact area, at that energy in the centre-of-mass frame, by our own quadrature. A calculated curve counts only where it's positive, so the pair's attraction is left out. The nuclear stopping is the energy that the moving atom loses to one at rest, integrated over the impact area, and so is that area times half its loss in a head-on collision. It's for the elements' mean masses, and leaves out electronic stopping.", "values": [{"energy_eV": 100, "area_Å²": {"r²SCAN": 5.19, "LDA": 5.12, "PBE0": 5.19, "ωB97M-V": 5.2, "Hartree–Fock": 5.28, "MP2": 5.17, "CCSD(T)": 5.2, "ZBL": 5.21, "Kr–C": 4.75, "Molière": 5.23}, "formulas'_errors_in_%_of_r²SCAN's_area": {"ZBL": 0.3, "Kr–C": -8.5, "Molière": 0.8}, "nuclear_stopping": {"Se on I": {"energy_in_the_laboratory_eV": 162, "eV_Å²": {"r²SCAN": 398.0, "ZBL": 399.0}}, "I on Se": {"energy_in_the_laboratory_eV": 261, "eV_Å²": {"r²SCAN": 640.0, "ZBL": 642.0}}}}, {"energy_eV": 300, "area_Å²": {"r²SCAN": 3.21, "LDA": 3.19, "PBE0": 3.21, "ωB97M-V": 3.22, "Hartree–Fock": 3.24, "MP2": 3.21, "CCSD(T)": 3.22, "ZBL": 3.2, "Kr–C": 3.0, "Molière": 3.43}, "formulas'_errors_in_%_of_r²SCAN's_area": {"ZBL": -0.3, "Kr–C": -6.6, "Molière": 6.7}, "nuclear_stopping": {"Se on I": {"energy_in_the_laboratory_eV": 487, "eV_Å²": {"r²SCAN": 739.0, "ZBL": 737.0}}, "I on Se": {"energy_in_the_laboratory_eV": 782, "eV_Å²": {"r²SCAN": 1190.0, "ZBL": 1180.0}}}}, {"energy_eV": 1000, "area_Å²": {"r²SCAN": 1.77, "LDA": 1.76, "PBE0": 1.77, "ωB97M-V": 1.77, "Hartree–Fock": 1.78, "ZBL": 1.75, "Kr–C": 1.66, "Molière": 1.96}, "formulas'_errors_in_%_of_r²SCAN's_area": {"ZBL": -1.2, "Kr–C": -6.3, "Molière": 10.6}, "nuclear_stopping": {"Se on I": {"energy_in_the_laboratory_eV": 1622, "eV_Å²": {"r²SCAN": 1360.0, "ZBL": 1340.0}}, "I on Se": {"energy_in_the_laboratory_eV": 2607, "eV_Å²": {"r²SCAN": 2180.0, "ZBL": 2160.0}}}}, {"energy_eV": 3000, "area_Å²": {"r²SCAN": 0.923, "LDA": 0.92, "PBE0": 0.923, "ωB97M-V": 0.924, "Hartree–Fock": 0.926, "ZBL": 0.926, "Kr–C": 0.884, "Molière": 1.04}, "formulas'_errors_in_%_of_r²SCAN's_area": {"ZBL": 0.3, "Kr–C": -4.3, "Molière": 12.9}, "nuclear_stopping": {"Se on I": {"energy_in_the_laboratory_eV": 4867, "eV_Å²": {"r²SCAN": 2120.0, "ZBL": 2130.0}}, "I on Se": {"energy_in_the_laboratory_eV": 7821, "eV_Å²": {"r²SCAN": 3410.0, "ZBL": 3420.0}}}}]}, "electronic_states": {"about": "In r²SCAN. The screening is the energy as a share of the bare nuclei's repulsion. The spin is the excess of electrons with one spin over those with the other, or 2S. Where S² is well over S(S + 1), the determinant mixes several spin states, and its spin needn't be the true ground state's. Other methods' spins are given where their lowest configuration's differs. A dipole is positive if the second atom's end is. The next configuration's energy is over the lowest's, and is given only where one that was run lies within 1 eV. It has to differ in its numbers of σ, π, δ or φ electrons, or of doubly filled orbitals.", "values": [{"distance_Å": 0.3, "screening": 0.123, "electrons": "32 σ, 37 π, 14 δ, 4 φ", "spin": 3, "S²": 3.77, "highest_filled_level_eV": -3.32, "dipole_D": -1.76, "next_configuration_eV": 0.14, "starts_tried": 16}, {"distance_Å": 0.35, "screening": 0.0973, "electrons": "32 σ, 37 π, 14 δ, 4 φ", "spin": 3, "S²": 3.76, "highest_filled_level_eV": -2.35, "dipole_D": -2.43, "spin_in_other_methods": {"LDA": 1}, "next_configuration_eV": 0.27, "starts_tried": 21}, {"distance_Å": 0.4, "screening": 0.0778, "electrons": "33 σ, 36 π, 14 δ, 4 φ", "spin": 3, "S²": 3.75, "highest_filled_level_eV": -2.58, "dipole_D": -1.37, "next_configuration_eV": 0.82, "starts_tried": 25}, {"distance_Å": 0.45, "screening": 0.0616, "electrons": "34 σ, 36 π, 14 δ, 3 φ", "spin": 3, "S²": 3.75, "highest_filled_level_eV": -3.52, "dipole_D": -2.45, "starts_tried": 25}, {"distance_Å": 0.5, "screening": 0.0499, "electrons": "35 σ, 36 π, 14 δ, 2 φ", "spin": 5, "S²": 8.76, "highest_filled_level_eV": -3.4, "dipole_D": -0.24, "starts_tried": 30}, {"distance_Å": 0.6, "screening": 0.0342, "electrons": "35 σ, 38 π, 14 δ", "spin": 5, "S²": 8.76, "highest_filled_level_eV": -3.83, "dipole_D": -0.04, "spin_in_other_methods": {"ωB97M-V": 3}, "next_configuration_eV": 0.41, "starts_tried": 26}, {"distance_Å": 0.7, "screening": 0.024, "electrons": "36 σ, 38 π, 13 δ", "spin": 3, "S²": 3.76, "highest_filled_level_eV": -3.06, "dipole_D": -0.97, "spin_in_other_methods": {"LDA": 1, "ωB97M-V": 1}, "next_configuration_eV": 0.29, "starts_tried": 21}, {"distance_Å": 0.8, "screening": 0.0167, "electrons": "36 σ, 39 π, 12 δ", "spin": 1, "S²": 0.76, "highest_filled_level_eV": -2.9, "dipole_D": -1.01, "next_configuration_eV": 0.76, "starts_tried": 15}, {"distance_Å": 0.9, "screening": 0.0116, "electrons": "36 σ, 39 π, 12 δ", "spin": 1, "S²": 0.76, "highest_filled_level_eV": -3.0, "dipole_D": -0.46, "starts_tried": 14}, {"distance_Å": 1.0, "screening": 0.0083, "electrons": "36 σ, 39 π, 12 δ", "spin": 1, "S²": 0.76, "highest_filled_level_eV": -3.17, "dipole_D": -0.16, "starts_tried": 14}, {"distance_Å": 1.1, "screening": 0.00604, "electrons": "36 σ, 39 π, 12 δ", "spin": 1, "S²": 0.76, "highest_filled_level_eV": -3.32, "dipole_D": -0.04, "starts_tried": 14}, {"distance_Å": 1.2, "screening": 0.00443, "electrons": "36 σ, 39 π, 12 δ", "spin": 1, "S²": 0.76, "highest_filled_level_eV": -3.47, "dipole_D": 0.01, "starts_tried": 10}, {"distance_Å": 1.3, "screening": 0.00324, "electrons": "36 σ, 39 π, 12 δ", "spin": 1, "S²": 0.76, "highest_filled_level_eV": -3.6, "dipole_D": 0.1, "starts_tried": 8}, {"distance_Å": 1.4, "screening": 0.00233, "electrons": "36 σ, 39 π, 12 δ", "spin": 1, "S²": 0.76, "highest_filled_level_eV": -3.75, "dipole_D": 0.25, "starts_tried": 7}, {"distance_Å": 1.5, "screening": 0.00163, "electrons": "36 σ, 39 π, 12 δ", "spin": 1, "S²": 0.76, "highest_filled_level_eV": -3.91, "dipole_D": 0.43, "starts_tried": 6}, {"distance_Å": 1.6, "screening": 0.00109, "electrons": "36 σ, 39 π, 12 δ", "spin": 1, "S²": 0.76, "highest_filled_level_eV": -4.09, "dipole_D": 0.62, "starts_tried": 5}, {"distance_Å": 1.8, "screening": 0.000397, "electrons": "36 σ, 39 π, 12 δ", "spin": 1, "S²": 0.76, "highest_filled_level_eV": -4.47, "dipole_D": 0.9, "starts_tried": 5}, {"distance_Å": 2.0, "screening": 2.77e-05, "electrons": "36 σ, 39 π, 12 δ", "spin": 1, "S²": 0.76, "highest_filled_level_eV": -4.87, "dipole_D": 0.99, "starts_tried": 5}, {"distance_Å": 2.2, "screening": -0.00015, "electrons": "36 σ, 39 π, 12 δ", "spin": 1, "S²": 0.76, "highest_filled_level_eV": -5.23, "dipole_D": 0.86, "starts_tried": 8}, {"distance_Å": 2.4, "screening": -0.000219, "electrons": "36 σ, 39 π, 12 δ", "spin": 1, "S²": 0.76, "highest_filled_level_eV": -5.56, "dipole_D": 0.59, "starts_tried": 9}]}, "convergence_with_the_basis": [{"distance_Å": 0.5, "r²SCAN_eV": {"double_zeta": 2616.1, "triple_zeta": 2587.4, "quadruple_zeta": 2580.9}, "triple_over_quadruple_in_%": 0.3}, {"distance_Å": 0.9, "r²SCAN_eV": {"double_zeta": 338.6, "triple_zeta": 335.8, "quadruple_zeta": 335.0}, "triple_over_quadruple_in_%": 0.2}, {"distance_Å": 1.5, "r²SCAN_eV": {"double_zeta": 28.32, "triple_zeta": 28.12, "quadruple_zeta": 28.02}, "triple_over_quadruple_in_%": 0.3}, {"distance_Å": 1.8, "r²SCAN_eV": {"double_zeta": 5.79, "triple_zeta": 5.716, "quadruple_zeta": 5.676}, "triple_over_quadruple_in_%": 0.7}], "against_VASP": {"about": "How close VASP's PAW files can come. These are other runs than those above: r²SCAN without spin and with Fermi smearing of 0.3 eV, for the pair and its atoms, so that both codes treat spin and occupations alike. The values are free energies. VASP had its PBE-made files, a cubic box of 11 Å and the stated cutoff. Its error is against PySCF with all electrons, and includes those of its frozen cores, its overlapping spheres, its cutoff and its box, and that of PySCF's basis. The box's reached 3.5% in tests with Cs, at 3 eV. VASP's error is given as a percentage only where the all-electron repulsion is over 3 eV. A null is a run that didn't converge or finish, as VASP's may not where its spheres overlap far.", "values": [{"distance_Å": 1.0, "all_electrons_eV": 215.2, "VASP_eV": {"Se and I at 400 eV": 196.8, "Se_sv_GW and I_sv_GW at 900 eV": 225.9}, "error_in_%": {"Se and I at 400 eV": -8.6, "Se_sv_GW and I_sv_GW at 900 eV": 5.0}}, {"distance_Å": 1.1, "all_electrons_eV": 142.3, "VASP_eV": {"Se and I at 400 eV": 145.7, "Se_sv_GW and I_sv_GW at 900 eV": 144.7}, "error_in_%": {"Se and I at 400 eV": 2.4, "Se_sv_GW and I_sv_GW at 900 eV": 1.7}}, {"distance_Å": 1.2, "all_electrons_eV": 95.67, "VASP_eV": {"Se and I at 400 eV": 104.4, "Se_sv_GW and I_sv_GW at 900 eV": 96.55}, "error_in_%": {"Se and I at 400 eV": 9.1, "Se_sv_GW and I_sv_GW at 900 eV": 0.9}}, {"distance_Å": 1.3, "all_electrons_eV": 64.44, "VASP_eV": {"Se and I at 400 eV": 71.81, "Se_sv_GW and I_sv_GW at 900 eV": 64.9}, "error_in_%": {"Se and I at 400 eV": 11.4, "Se_sv_GW and I_sv_GW at 900 eV": 0.7}}, {"distance_Å": 1.4, "all_electrons_eV": 42.91, "VASP_eV": {"Se and I at 400 eV": 47.41, "Se_sv_GW and I_sv_GW at 900 eV": 43.08}, "error_in_%": {"Se and I at 400 eV": 10.5, "Se_sv_GW and I_sv_GW at 900 eV": 0.4}}, {"distance_Å": 1.5, "all_electrons_eV": 27.92, "VASP_eV": {"Se and I at 400 eV": 30.16, "Se_sv_GW and I_sv_GW at 900 eV": 27.94}, "error_in_%": {"Se and I at 400 eV": 8.0, "Se_sv_GW and I_sv_GW at 900 eV": 0.1}}, {"distance_Å": 1.6, "all_electrons_eV": 17.51, "VASP_eV": {"Se and I at 400 eV": 18.46, "Se_sv_GW and I_sv_GW at 900 eV": 17.48}, "error_in_%": {"Se and I at 400 eV": 5.4, "Se_sv_GW and I_sv_GW at 900 eV": -0.2}}, {"distance_Å": 1.8, "all_electrons_eV": 5.504, "VASP_eV": {"Se and I at 400 eV": 5.601, "Se_sv_GW and I_sv_GW at 900 eV": 5.458}, "error_in_%": {"Se and I at 400 eV": 1.8, "Se_sv_GW and I_sv_GW at 900 eV": -0.8}}, {"distance_Å": 2.0, "all_electrons_eV": 0.148, "VASP_eV": {"Se and I at 400 eV": 0.125, "Se_sv_GW and I_sv_GW at 900 eV": 0.116}}, {"distance_Å": 2.2, "all_electrons_eV": -1.968, "VASP_eV": {"Se and I at 400 eV": -2.002, "Se_sv_GW and I_sv_GW at 900 eV": -1.992}}]}, "run_times": ["a free atom's levels in PySCF, in r²SCAN and then Hartree–Fock, to choose its frozen core, 2 runs (1 atoms): 7 to 10 s each on 16 vCPUs (AMD EPYC).", "all-electron runs of a free atom in PySCF: a search of its configurations in r²SCAN, and then LDA, PBE0, ωB97M-V, Hartree–Fock, MP2 and CCSD(T), 2 runs (1 atoms): 25 to 57 s each on 16 vCPUs (AMD EPYC).", "all-electron runs of the pair at each distance in PySCF: a search of its configurations in r²SCAN, and then LDA, PBE0, ωB97M-V, Hartree–Fock, MP2 and CCSD(T) (2 atoms): 4,838 s on 32 vCPUs (AMD EPYC).", "a search of the pair's configurations, in all-electron Hartree–Fock in PySCF (2 atoms): 883 s on 16 vCPUs (AMD EPYC).", "all-electron r²SCAN single points without spin in PySCF, of the pair and its atoms (2 atoms): 127 s on 16 vCPUs (AMD EPYC)."]}